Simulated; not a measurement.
{"formula": "Ba3Al2Sn2", "space_group": "Immm", "property": "pair of antisites", "of": {"defect": "Al and Sn on each other's sites", "charge": 0}, "method": {"name": "r²SCAN supercell, relaxed in a fixed cell", "program": "dft", "known_error": "It wasn't checked against measurement; in our tests larger cells changed it by up to 0.52 eV, and may change it by more where the two atoms aren't neighbours or leave their sites."}, "notes": ["Two nearby atoms of unlike elements, from among Al, Ba and Sn, were exchanged in a supercell of 56 atoms that repeats every 10.6 Å, and all atoms were relaxed in the fixed cell.", "An element's sites are numbered in the order in which the structure lists them.", "The values leave out spin–orbit coupling."], "values": {"energy_to_exchange_two_nearby_atoms_eV": 0.62}, "structure": {"cell": {"a": 4.614, "b": 5.286, "c": 20.721}, "sites": [["Ba", "2a", 0, 0, 0], ["Ba", "4j", 0.5, 0, 0.182], ["Al", "4i", 0, 0, 0.4385], ["Sn", "4j", 0.5, 0, 0.3644]], "relaxed_in": "r²SCAN", "starting_structure": "a measured one from the Crystallography Open Database"}, "ground_state": {"method": "r²SCAN", "program": "dft", "energy_above_hull_meV_per_atom": 0, "magnetic_order": "none"}, "notes_on_the_results": {"notes": ["The cheapest pair that stays exchanged is Al–Sn (2.77 Å), whose exchange takes 0.62 eV.", "The mean distance to the atoms that were nearest to each site goes from 2.70 to 2.79 Å with Sn on Al's site (2 Al and 1 Sn, which end at 2.67 to 2.93 Å) and from 2.77 to 2.70 Å with Al on Sn's site (1 Sn and 1 Al).", "A learned potential (PET-OMat) gave DFT its first guesses, and found no other low minimum by pushing the atoms around this pair, leaving aside any in which it goes back. Also relaxed: Al–Ba2 (5.70 Å), 2.14 eV higher. Al–Ba2 (3.63 Å), Al–Ba1 (3.73 Å), Ba2–Sn (3.64 Å) and another Al–Ba1 (3.73 Å) don't count, since on relaxing one of the two atoms goes back to its own site. Further pairs were relaxed only with that potential, which puts Ba2–Sn (3.78 Å), Al–Ba2 (5.87 Å) and Ba1–Sn (3.86 Å) higher, though it can misrank them, but can't rule out Al–Ba2 (5.79 Å)."]}, "run_times": {"this_property": ["The learned potential PET-OMat, relaxations of a supercell with an antisite pair, 2 runs (56 atoms): 40 s (6 defect positions) and 70 s (4 defect positions) on 16 vCPUs.", "r²SCAN relaxation in a fixed cell, 9 runs (56 atoms, 12 k-points): from 36 s (4 steps) to 3.0 min (16 steps) on 16 vCPUs (AMD EPYC), summing to 14 min.", "r²SCAN single point, 3 runs: from 28 s (7 atoms, 864 k-points) to 2.5 min (56 atoms, 108 k-points) on 16 vCPUs (AMD EPYC), summing to 5.3 min.", "r²SCAN single point (7 atoms, 96 k-points): 12 s on 4 vCPUs (AMD EPYC).", "Together these used 5.6 vCPU-hours.", "Its runs, timed or not, include those on the perfect crystal."]}}